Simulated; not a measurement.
{"formula": "Bi3AlS6", "space_group": "Cmc2_1", "property": "electronic permittivity and Born charges", "method": {"name": "HSE06 perturbation theory, with the ions held, on the structure from r²SCAN+rVV10", "program": "dft", "known_error": "In our tests of HSE06 on 19 crystals without moments, the electronic permittivity was typically 2% from the measured one, and at worst 35% too low."}, "notes": ["The indices and the reflectance, at normal incidence, hold well below the gap and above the vibrations, and the polarisability is by Clausius and Mossotti's relation. A single permittivity is a mean over directions, and the single index and the reflectance follow from the mean electronic permittivity. The principal indices are listed lowest first, and the birefringence is their spread.", "Tensors have x along a and y in the plane of a and b, and a Born tensor is that of the atom at its site's listed position, with a row for each direction of the field. An element's sites are numbered in the structure's order.", "The structure's stability wasn't tested in HSE06.", "The values leave out spin–orbit coupling.", "The remaining notes are on the crystal's structure and ground state.", "Without spin–orbit coupling, the gap in r²SCAN+rVV10 of a compound of Pb, Bi or Po can be far wider than the real one, as it is in PbTe and Bi₂Te₃.", "With spin–orbit coupling a gap in r²SCAN+rVV10 is usually too narrow, so it needn't be nearer the real one than the gap without."], "caution": "Some of these results are doubtful; see the notes after them.", "structure": {"cell": {"a": 10.965, "b": 13.591, "c": 6.534}, "sites": [["Bi", "4a", 0, 0.1032, 0], ["Bi", "8b", 0.1858, 0.396, 0.0675], ["Al", "4a", 0, 0.3018, 0.6145], ["S", "4a", 0, 0.2801, 0.2763], ["S", "4a", 0, 0.454, 0.7527], ["S", "8b", 0.1609, 0.027, 0.2866], ["S", "8b", 0.163, 0.2357, 0.7781]], "relaxed_in": "r²SCAN+rVV10", "starting_structure": "a calculated one from the Alexandria database"}, "values": {"electronic_permittivity": 10.1, "refractive_index": 3.18, "principal_refractive_indices": [3.143, 3.16, 3.236], "birefringence": 0.093, "reflectance_below_the_gap": 0.272, "electronic_polarisability_Å3_per_formula_unit": 43.7, "electronic_permittivity_tensor": [[10.5, 0, 0], [0, 9.88, 0], [0, 0, 9.99]], "born_charges_e": [{"site": "Bi1", "mean": 5.46, "tensor": [[6.15, 0, 0], [0, 5.1, -0.38], [0, -0.69, 5.12]]}, {"site": "Bi2", "mean": 5.91, "tensor": [[6.48, 0.59, 0.28], [0.39, 5.74, -0.16], [0.59, -0.02, 5.5]]}, {"site": "Al", "mean": 2.53, "tensor": [[1.91, 0, 0], [0, 1.99, -0.3], [0, 0.21, 3.7]]}, {"site": "S1", "mean": -3.07, "tensor": [[-2.73, 0, 0], [0, -2.64, 0.03], [0, 0.21, -3.84]]}, {"site": "S2", "mean": -3.51, "tensor": [[-3.98, 0, 0], [0, -3.47, 1.06], [0, 0.64, -3.09]]}, {"site": "S3", "mean": -3.46, "tensor": [[-4.21, -0.23, -1.03], [-0.12, -2.53, -0.25], [-0.71, -0.2, -3.63]]}, {"site": "S4", "mean": -3.15, "tensor": [[-2.95, 0.44, 0.84], [0.5, -3.69, -0.84], [0.75, -0.65, -2.82]]}]}, "ground_state": {"method": "r²SCAN+rVV10", "program": "dft", "energy_above_hull_meV_per_atom": 36, "magnetic_order": "none"}, "notes_on_the_results": {"notes": ["Those differ slightly, which adds to the error of any difference between the runs, and can by itself fail a check.", "The field's first k-mesh was too coarse, so HSE06's response is from a finer one."]}, "run_times": {"this_property": ["HSE06 single point (20 atoms, 8 k-points): 26 s on 16 vCPUs (AMD EPYC).", "HSE06 DFPT permittivity and Born charges with their ground state (20 atoms, 8 k-points): 15 min on 16 vCPUs (AMD EPYC).", "r²SCAN DFPT permittivity and Born charges with their ground state (20 atoms, 8 k-points): 61 s on 16 vCPUs (AMD EPYC).", "r²SCAN DFPT permittivity and Born charges with their ground state (20 atoms, 36 k-points, further k-points of its own for the field's response): 43 s on 16 vCPUs (AMD EPYC).", "HSE06 DFPT permittivity and Born charges with their ground state (20 atoms, 54 k-points, further k-points of its own for the field's response): 3.1 min on 32 vCPUs (AMD EPYC).", "Together these used 6.2 vCPU-hours."]}}